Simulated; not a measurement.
{"series": "Be in place of Ga at the dislocations of GaSb", "what_changes": "the dislocation", "about": "These values are gathered from the members' own records, and the series may have further members that aren't given here. A pair of members is compared in the methods that have both. The methods disagree on it if two put it in opposite orders, each by more than any stated margin, and it's otherwise too close to tell if one is within that margin. Signs are counted likewise. A percentage is null where the mean size is within the margin. Agreement between methods doesn't show that they're right.", "quantities": [{"quantity": "the binding energy at the best place found, with the Fermi level at mid-gap unless a note says otherwise, in eV (positive for attraction)", "methods_and_checks": ["Plane-wave PAW DFT, on periodic arrays of dislocations 1 to 4 nm apart. r²SCAN relaxed the structures, and the other methods are single points. This kind of calculation missed its small check against measurements. In Si, r²SCAN binds neutral O 44% and neutral B 90% more strongly than measured, and neutral Au 53% more weakly, though measurements average over sites. A weaker check of sites, mostly against images of nitride alloys, passed with 9 of 10: in eight cases in GaN, AlN and diamond (four from one experiment) r²SCAN puts the solute on the observed side of the core, as its size alone would, and in GaN it picks the dislocation that gathers more Al, but not the one that gathers more Mg. Binding energies in other hosts, and the charge levels, are unchecked."], "members": [{"member": "90° Shockley partial (Ga core; double period)", "note": "Its charge is −1 at the core and −1 in the perfect crystal. Its record lists doubts."}, {"member": "90° Shockley partial (Sb core; double period)", "note": "Its charge is −1 at the core and −1 in the perfect crystal. In r²SCAN the clean cell would itself take up charge at that Fermi level, so the neutral line isn't the true reference there. Its record lists other doubts."}, {"member": "30° Shockley partial (Ga core)", "note": "Its charge is −1 at the core and −1 in the perfect crystal. Its record lists doubts.", "r²SCAN": -0.08, "HSE06": -0.08, "dielectric-dependent r²SCAN hybrid": -0.08}, {"member": "30° Shockley partial (Sb core)", "note": "Its charge is −1 at the core and −1 in the perfect crystal. Its record lists doubts.", "HSE06": 0.2}]}]}